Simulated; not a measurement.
{"formula": "Ca2Zn2Sb3", "space_group": "C2/m", "property": "spin–orbit splittings at the band edges", "method": {"name": "r²SCAN with spin–orbit coupling", "program": "dft", "known_error": "In our tests on 11 semiconductors with no atom heavier than tellurium, r²SCAN's split-off energies were typically 5% under the measured ones (in Carrier and Wei, arXiv:cond-mat/0403409), while its gaps are usually too narrow, and its spin splittings have had only one test against measurement (Sakano et al., arXiv:1205.3005)."}, "notes": ["The bands, and so the gap, were made self-consistent with spin–orbit coupling, with no atom moved.", "The crystal has an inversion, which with time reversal keeps every level twofold, so no band's spins are split.", "Coordinates of k are in the reciprocal axes of the conventional cell.", "The remaining notes are on the crystal's structure and ground state.", "The ground state's two gaps alone don't show whether spin–orbit coupling has inverted the bands."], "caution": "Some of these results are doubtful; see the notes after them.", "structure": {"cell": {"a": 16.539, "b": 4.464, "c": 12.219, "beta": 126.15}, "sites": [["Ca", "4i", 0.0983, 0, 0.4435], ["Ca", "4i", 0.2382, 0, 0.8381], ["Zn", "4i", 0.0923, 0, 0.1608], ["Zn", "4i", 0.4581, 0, 0.1894], ["Sb", "4i", 0.1158, 0, 0.9627], ["Sb", "4i", 0.3396, 0, 0.6849], ["Sb", "4i", 0.4098, 0, 0.3672]], "relaxed_in": "r²SCAN+rVV10", "starting_structure": "a calculated one from the Alexandria database"}, "values": {"r²SCAN_gap_without_the_coupling_eV": 0.24, "r²SCAN_gap_with_the_coupling_eV": 0.16, "valence_top_at": "near k = (0.21, 0, 0.24)", "conduction_bottom_at": "near k = (0.62, 0, −0.02)", "valence_spin_splitting_meV": 0, "valence_spin_splitting_coefficient_α_eV_Å": 0, "conduction_spin_splitting_meV": 0, "conduction_spin_splitting_coefficient_α_eV_Å": 0}, "ground_state": {"method": "r²SCAN+rVV10", "program": "dft", "energy_above_hull_meV_per_atom": 8, "magnetic_order": "none"}, "notes_on_the_results": {"notes": ["In so narrow a gap the coupling may have inverted the bands, which this calculation doesn't check.", "Without the coupling, neither edge is a threefold level that lies clear of the other bands, so no split-off energy is given.", "The remaining notes are on the crystal's structure and ground state.", "In r²SCAN+rVV10, a gap as narrow as this crystal's is often half the real one, or less."]}, "run_times": {"this_property": ["r²SCAN single point (14 atoms, 30 k-points): 14 s on 4 vCPUs (AMD EPYC).", "r²SCAN single point (14 atoms, 120 k-points): 8 s on 16 vCPUs (AMD EPYC).", "r²SCAN single point with band energies, 4 runs (14 atoms, 81 k-points): from 9 s (bands at 30 k-points) to 21 s (bands at 139 k-points) on 16 vCPUs (AMD EPYC), summing to 52 s.", "r²SCAN single point with band energies (14 atoms, 81 k-points, bands at 10 k-points): 26 s on 4 vCPUs (AMD EPYC).", "r²SCAN+SOC single point with band energies (14 atoms, 48 k-points, with a search for the band edges over many further k-points): 43 s on 16 vCPUs (AMD EPYC).", "Together these used 30 vCPU-minutes."]}}